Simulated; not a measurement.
{"formula": "CaFe2Br8", "space_group": "C2/m", "property": "altermagnetism and spin splitting", "method": {"name": "r²SCAN+U+rVV10 (U = 2.5 eV on Fe)", "program": "dft", "known_error": "Its classing of a given order agreed with a second analysis for all 137 antiferromagnets in our tests, so it is as sure as the calculated order and structure."}, "notes": ["In the calculated order, spins are opposed in all of the Fe–Fe pairs at 4.77 Å and in none at 5.12 Å. The real crystal's pattern can be another.", "The remaining notes are on the crystal's structure and ground state.", "In our tests on five chlorides and bromides, the gap in r²SCAN with a U was up to 1.5 eV too narrow.", "r²SCAN+U+rVV10 can choose the wrong magnetic order, or give one to a crystal that really has none."], "caution": "The crystal's structure or ground state is in some doubt; see the notes after the results.", "structure": {"cell": {"a": 13.808, "b": 7.906, "c": 6.567, "beta": 95.28}, "sites": [["Ca", "2a", 0, 0, 0], ["Fe", "4i", 0.1806, 0, 0.6291], ["Br", "4i", 0.1785, 0, 0.2676], ["Br", "4i", 0.3407, 0, 0.7613], ["Br", "8j", 0.0926, 0.2363, 0.7434]], "relaxed_in": "r²SCAN+U+rVV10 (U = 2.5 eV on Fe)", "starting_structure": "a calculated one from the Alexandria database"}, "values": {"is_altermagnet": false, "largest_spin_moment_within_a_sphere_μB": 3.86}, "ground_state": {"method": "r²SCAN+U+rVV10", "program": "dft", "energy_above_hull_meV_per_atom": 46, "magnetic_order": "antiferromagnetic"}, "notes_on_the_results": {"notes": ["It isn't an altermagnet, since a translation takes one spin's atoms to the other's, which makes the two spins' bands the same at every k-point. None of the orders that were searched is one.", "The remaining notes are on the crystal's structure and ground state.", "The crystal's relaxation moved far from the starting structure."]}}